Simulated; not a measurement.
{"formula": "LaFeO4", "space_group": "I4_1/amd", "property": "refractive index and optical absorption", "method": {"name": "r²SCAN+U by independent particles, moved to HSE06's gap, without excitons, local fields, phonons or spin–orbit coupling", "program": "dft", "known_error": "We have no test on magnets, and in our tests on 54 other crystals with direct gaps over 1.2 eV, it missed the refractive index measured below the gap by 3% on average."}, "notes": ["HSE06 can hold up moments and open a false gap in a compound that is really a metal, as many with one d electron or a mixed valence are.", "The onsets share the error of HSE06's gap. In our tests on 44 magnetic insulators of 3d metals, HSE06 missed the measured gap, mostly an edge of absorption, by 0.7 eV on average, and was usually too wide.", "Coordinates of k are in the reciprocal axes of the conventional cell.", "The remaining notes are on the crystal's structure and ground state.", "In our tests on oxides, the gap in r²SCAN with a U missed measured ones by 0.5 eV on average, and was about as often too wide as too narrow.", "r²SCAN+U can choose the wrong magnetic order, or give one to a crystal that really has none."], "caution": "Some of these results are doubtful; see the notes after them.", "values": {"refractive_index_at_long_wavelengths": 2.34, "electronic_permittivity": 5.46, "refractive_index_at_589_nm": 3.17, "refractive_index_at_589_nm_by_polarisation": {"across c": 3.03, "along c": 3.44}, "birefringence_at_long_wavelengths": 0.28, "birefringence_at_589_nm": 0.404, "abbe_number": null, "onset_of_direct_absorption_at_1_per_μm_eV": 2.04, "onset_above_band_gap_eV": 0.33, "onset_of_direct_absorption_at_10_per_μm_eV": 2.11, "direct_absorption_at_589_nm_per_μm": 9.7, "efficiency_of_an_ideal_solar_cell_0.5_μm_thick_by_direct_absorption_percent": 17.6}, "structure": {"origin_choice": 2, "cell": {"a": 7.383, "c": 6.618}, "sites": [["La", "4a", 0, 0.75, 0.125], ["Fe", "4b", 0, 0.25, 0.375], ["O", "16h", 0, 0.0792, 0.1995]], "relaxed_in": "r²SCAN+U (U = 2.5 eV on Fe)", "starting_structure": "a calculated one from the Alexandria database"}, "ground_state": {"method": "r²SCAN+U", "program": "dft", "energy_above_hull_meV_per_atom": 204, "magnetic_order": "ferromagnetic", "kind_of_order_is_decided_in_this_method": false}, "notes_on_the_results": {"notes": ["Every transition is moved up by 1.27 eV, which makes the least direct gap 2.04 eV, as in HSE06. The band gap in HSE06 is 1.70 eV, and without phonons nothing is absorbed between the two.", "The transition across r²SCAN+U's least direct gap, at a point near k = (0.48, 0.04, 0), is weak: its Kane energy 2|p|²/m is 0.15 eV, as a mean over polarisations (0.00 across c and 0.46 along c). The first transition at that point whose mean Kane energy is 1 eV or more lies 2.77 eV higher. But absorption is strong just above that gap, so the transition across the least direct gap doesn't describe the edge.", "Up to 9 eV, the mean ε₂, smoothed by 0.1 eV, has 5 peaks, of which the lowest in energy and the most prominent are 4.8 at 2.4 eV, 5.6 at 4.8 eV, 5.0 at 5.5 eV and 3.7 at 8.0 eV.", "Light of 589 nm lies above the direct gap, so the index there is the real part of a complex one, which we haven't tested and which can change fast with the wavelength. The mean index doesn't rise from 656 nm to 486, where it is 2.75 and 2.19, so it has no Abbe number.", "Sunlight (AM1.5G) offers 22.4 mA/cm² above the band gap of 1.70 eV, of which a film 500 nm thick on a mirror, with no reflection at its front, absorbs 13.8 by direct transitions. With only the radiative loss of a perfect absorber with that gap, a film's efficiency would be 17.6%. With so indirect a gap a real film also absorbs with a phonon's help, as silicon does, and could be far more efficient. That is as uncertain as the absorption near the edge.", "The shift exceeds the gap that it corrects, so the strength of the absorption near the edge is uncertain. Where that absorption is strong, the index is uncertain too, even at long wavelengths. In a magnet one shift for all transitions is crude, and those within an ion's own shell, which colour many such crystals, are missing. r²SCAN+U misplaces the f levels of La, so the transitions from or to them are unreliable.", "The remaining notes are on the crystal's structure and ground state.", "The magnetic order is undecided, since the lowest states are too close to rank with confidence.", "The gap depends on the order: in r²SCAN+U and on the same k-points, another state, with opposed spins and no net moment, has a gap that is 0.37 eV wider."]}, "run_times": {"this_property": ["HSE06 single point with band energies (12 atoms, 45 k-points, bands at 7 k-points, spin-polarised): 25 s on 16 vCPUs (AMD EPYC).", "r²SCAN+U single point with independent-particle optics (12 atoms, 6×6×6 k-mesh, 127 bands, k·p interpolation between the k-points, spin-polarised): 1.8 min on 4 vCPUs (AMD EPYC).", "r²SCAN+U single point with independent-particle optics (12 atoms, 6×6×6 k-mesh, 1 k-point for the optics, 51 empty bands, spin-polarised): 51 s on 4 vCPUs (AMD EPYC).", "Together these used 17 vCPU-minutes."]}}